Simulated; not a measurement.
{"formula": "SeS2", "space_group": "C2", "property": "Pockels effect", "method": {"name": "r²SCAN perturbation theory for χ⁽²⁾, the Raman tensors and the Born charges, and r²SCAN+rVV10 finite displacements for the vibrations at Γ, in a clamped cell at 0 K and at low optical frequency", "program": "The DFT code, with our own scripts for combining those by Veithen, Gonze and Ghosez's formula", "known_error": "In our tests on ten bulk crystals with gaps over 1.5 eV in r²SCAN, a main entry was typically 16% from the measured one and 0.6 to 1.3 times it, but three or four times off against films of AlN and GaN, and other entries were rougher."}, "notes": ["r is in Voigt's notation, with x, y and z along a, b and c. Symmetry gives the entries that aren't listed, and all change sign in the inverted crystal.", "Each largest value is over all polarisations of the light and directions of the field. The field's sense, which isn't given, is the one that makes r positive, and its parts' signs follow that.", "A field E changes the refractive index n by −n³rE/2.", "The electrons' and the ions' parts are given for the six largest entries only.", "The remaining notes are on the crystal's structure and ground state.", "The gap in r²SCAN+rVV10 is typically 20 to 30% too narrow, by our tests."], "values": {"largest_r_pm_per_V": 14.8, "largest_n3r_pm_per_V": 195, "largest_n3r_over_the_permittivity_along_the_field_pm_per_V": 32.9, "of_the_largest_r": {"light_polarised": "along b", "field": "along b", "electrons_part_pm_per_V": 12.3, "ions_part_pm_per_V": 2.54, "clamped_permittivity_along_the_field": 5.93, "vibrations_that_give_most": [{"frequency_cm-1": 207, "part_pm_per_V": 2.3, "kinetic_energy": "69% on S and 31% on Se"}]}, "r_pm_per_V": {"r22": 14.8, "r12": -8.13, "r61": -7.26, "r43": 1.95, "r63": 1.21, "r32": 1.14, "r41": 0.3, "r52": 0.11}, "electrons_parts_pm_per_V": {"r22": 12.3, "r12": -8.17, "r61": -6.8, "r43": 1.16, "r63": 0.42, "r32": 0.69}, "ions_parts_pm_per_V": {"r22": 2.54, "r12": 0.04, "r61": -0.46, "r43": 0.79, "r63": 0.78, "r32": 0.44}, "refractive_indices_for_light_polarised": {"along a": 2.157, "along b": 2.364, "along c": 3.059}}, "structure": {"cell": {"a": 7.698, "b": 4.287, "c": 4.612, "beta": 90.78}, "sites": [["Se", "2a", 0, 0, 0], ["S", "4c", 0.0955, 0.3271, 0.3458]], "relaxed_in": "r²SCAN+rVV10", "starting_structure": "a calculated one from the Alexandria database"}, "ground_state": {"method": "r²SCAN+rVV10", "program": "dft", "energy_above_hull_meV_per_atom": 49, "magnetic_order": "none"}, "notes_on_the_results": {"notes": ["The electrons' response keeps r²SCAN's own gap, which is about 1.9 eV on its k-mesh, though a mesh can miss the band edges. The cell is clamped, as above its acoustic resonances, so the part that a piezoelectric strain adds is left out.", "The product n³r is largest for about the same light and field as r.", "The ratio of n³r to the clamped permittivity along the field is largest for about the same light and field as r."]}, "run_times": {"this_property": ["r²SCAN DFPT Raman tensors and χ⁽²⁾ with their ground state (3 atoms, 180 k-points, 648-point k-mesh for the density and further k-points of its own for the field's response): 37 s on 16 vCPUs (AMD EPYC).", "r²SCAN+rVV10 finite-difference Γ-point phonons with their ground state (3 atoms, 200 k-points): 17 s on 16 vCPUs (AMD EPYC).", "r²SCAN DFPT permittivity and Born charges with their ground state (3 atoms, 200 k-points, further k-points of its own for the field's response): 39 s on 4 vCPUs (AMD EPYC).", "Together these used 17 vCPU-minutes."]}}